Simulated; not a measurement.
{"step": "Ti(CH3)2Cp2* → Ti(CH2)(CH3)Cp2* + H*", "abbreviations": {"Cp": "cyclopentadienyl, C5H5"}, "face": "Al₃Ti(110)", "about": "Part of a network of reactions for the thermal atomic layer deposition of Al3Ti on itself. The slab was cut from the crystal at rev-vdW-DF2's lattice (a = 3.833, c = 8.610 Å), and is 8.1 Å thick, with its lowest 57% of atoms held and Al outermost. In rev-vdW-DF2 it had the lowest surface energy of 23 endings of 9 low-index faces that aren't polar, each in its smallest cell, at chemical potentials midway between those of the film's equilibria with its two neighbouring solids. In rev-vdW-DF2's tests of this slab with Cl, CO and an adatom, a finer k-mesh than the energies' moved an energy of adsorption by up to 0.03 eV (1.9%), a wider cell (where the site was the same) by 0.007 eV (0.5%), and more held layers by 0.07 eV (4.5%), where the percentages are of those energies' mean size.", "method": "Plane-wave PAW DFT in our DFT code. rev-vdW-DF2 made the structures and vibrations, from starts that learned potentials proposed, and r²SCAN+rVV10, optB88-vdW and RPBE are single points on those structures. optB88-vdW is close kin to rev-vdW-DF2, so their agreement shows little, and RPBE has no dispersion, so it binds large fragments too weakly. A star marks what is adsorbed. Each fragment is alone in its cell on a clean face, where a film that grows is crowded and rough. Energies are electronic, with no zero-point energy unless they say so. The slab is Al88Ti24, with its lowest 64 atoms held, in a cell of 1.87 nm² by 27.5 Å, with a dipole correction. Its k-mesh is 2×2 shifted for structures and 2×2 shifted for energies, which are extrapolated from a Gaussian smearing of 0.2 eV. Each energy had a search for lower electronic states. rev-vdW-DF2's also tested for a magnet, and the other methods have spin only where it found one. Wavenumbers are with the slab held still, so by the reduced mass the stretch of a bond to one of its atoms is too low, by up to about half where that atom is much the lighter. Reactants and products are each at their lowest found, and apart, from runs that aren't among those timed here. For a metal complex that any cycle doses, a whole silane, H2, O2, O3 and N2O, that is only among the forms in which it lands from the gas. Free molecules and solids were relaxed in rev-vdW-DF2 too, in cells and meshes of their own, and each method has one cutoff for them and the slab. Atoms count as bonded within 1.22 times the sum of their covalent radii plus 0.1 Å, and hollows of different stacking aren't told apart.", "search": "The learned potential PET-MAD began 18 scans and 40 guesses with the bonds half made, and refined the lowest, which it also tried at 24 other places. Another learned potential climbed from 32 copies of the lowest tops. DFT tried 3 of the lowest paths, and a lower one may exist. Moves between sites and conformers are taken to be faster than the step. One calculator jumped between all these structures, which is the likely cause of any warning on its trajectory's energy.", "known_errors": ["Against 15 barriers of small molecules on Ru, Rh, Ir and NiAl, derived from measurements (three are those of functionals that match molecular beams, one of them RPBE), the mean absolute error was 0.41 eV (46% of the mean size) in rev-vdW-DF2, 0.50 (55%) in r²SCAN+rVV10, 0.35 (39%) in optB88-vdW and 0.16 (18%) in RPBE. On average rev-vdW-DF2 put the 7 from the gas 0.56 eV (77%) too low, the 5 splittings on the surface 0.29 eV (31%) too low and the 3 recombinations 0.28 eV (22%) too high. In rev-vdW-DF2, 29 differences between them of over 0.2 eV (0.87 on average) were 58% off, and 86% had the right sign. So rev-vdW-DF2 missed our pass mark (0.2 eV and 25%, with differences under 50% off and 85% right in sign). RPBE met it. Trends between faces are barely tested. No measured case had a halogen, a precursor or a large ligand, or was on Mo or a silicide.", "In all 26 whole reactions that were checked against tabulated enthalpies (of metal halides, carbonyls and RuO₄), all four methods put the way from the gaseous precursor to the film too far uphill, by a mean 1.6 to 1.9 eV a molecule (47% to 57% of the mean size). Their spread doesn't show this error, and how it's shared among the steps is unknown.", "A random 162 steps were searched again on PET-MAD alone, about three times as hard and from another seed. In rev-vdW-DF2 its top was over 0.1 eV lower (about 14% of a typical barrier) in 24, and that much higher in 11. Only 10 of the lower ones were converged saddles that lead to the products, and those were at most 0.5 eV lower.", "As a test of the program alone, VASP made r²SCAN+rVV10 single points on the same structures for 1099 steps of smaller fragments without spin. Its barriers differed from our DFT code's by a mean 0.004 eV (0.6% of their mean size), and by at most 0.03."], "outcome": "The top is a saddle that was converged on DFT's forces, with a negative curvature along its mode. DFT relaxations from its two sides gave the structures before and after it. Those could stop at 0.05 eV/Å, so either may be a shelf and no true minimum.", "top_above_the_reactants_eV": {"rev-vdW-DF2": 1.14, "r²SCAN+rVV10": 1.18, "optB88-vdW": 1.17, "RPBE": 1.49, "range": "0.35 eV, 28% of their mean size (0.04 eV without RPBE)"}, "top_above_the_free_molecule_eV": {"rev-vdW-DF2": 0.49, "r²SCAN+rVV10": 0.5, "optB88-vdW": 0.42, "RPBE": 1.67, "range": "1.25 eV, 162% of their mean size (0.08 eV without RPBE)", "signs": "agree"}, "reaction_energy_eV": {"rev-vdW-DF2": -0.22, "r²SCAN+rVV10": -0.24, "optB88-vdW": -0.18, "RPBE": 0.45, "range": "0.69 eV, 253% of their mean size (0.06 eV without RPBE)", "signs": "differ, but only by RPBE's"}, "rates": {"about": "By transition-state theory, at kT/h over the highest in free energy of the top and the two sides, with no tunnelling, diffusion or count of equivalent paths. Where two fragments meet, a constant is per site, and is to be multiplied by both coverages. The adsorbate's atoms vibrate harmonically on a rigid slab, with imaginary modes and those under 50 cm⁻¹ raised to that, which understates the entropy of what is loosely bound.", "°C": [200, 300, 400], "forward": {"rev-vdW-DF2_zero_point_change_to_the_top_eV": -0.17, "rev-vdW-DF2_prefactor_over_the_top_at_300_°C_per_s": "2.0e+12", "log10_rate_constant_per_s": {"rev-vdW-DF2": [1.9, 3.7, 5.1], "r²SCAN+rVV10": [1.5, 3.4, 4.8], "optB88-vdW": [1.6, 3.5, 4.9], "RPBE": [-1.8, 0.7, 2.4], "range": [3.7, 3.0, 2.7], "range_without_RPBE": [0.4, 0.3, 0.3]}}, "backward": {"rev-vdW-DF2_zero_point_change_to_the_top_eV": -0.04, "rev-vdW-DF2_prefactor_over_the_top_at_300_°C_per_s": "2.8e+13", "log10_rate_constant_per_s": {"rev-vdW-DF2": [-0.8, 1.8, 3.6], "r²SCAN+rVV10": [-1.4, 1.3, 3.1], "optB88-vdW": [-0.6, 1.9, 3.7], "RPBE": [2.7, 4.7, 6.0], "range": [4.1, 3.4, 2.9], "range_without_RPBE": [0.8, 0.6, 0.6]}}, "from_the_gas": {"about": "Of an ideal gas that is trapped at every collision, and then either leaves or takes this step, on 15 sites a nm².", "collisions_per_site_and_s_at_10_Pa": [5600.0, 5100.0, 4700.0], "log10_chance_per_collision": {"rev-vdW-DF2": [-9.2, -8.4, -7.8], "r²SCAN+rVV10": [-9.3, -8.4, -7.8], "optB88-vdW": [-8.4, -7.8, -7.2], "RPBE": [-21.8, -18.8, -16.6], "range": [13.4, 11.0, 9.4], "range_without_RPBE": [0.9, 0.6, 0.6]}}}, "in_rev-vdW-DF2": {"apart": {"Ti(CH3)2Cp2*": "no bond to the slab", "Ti(CH2)(CH3)Cp2*": "C to 2 Al", "H*": "H to 2 Al and 1 Ti"}, "along_the_path": {"before": {"eV_against_the_top_on_the_structures_mesh": -1.1, "parting_C6–H9_Å": 1.11, "bonded": "no bond to the slab"}, "top": {"eV_against_the_top_on_the_structures_mesh": 0.0, "parting_C6–H9_Å": 1.49, "bonded": "C to 1 Al; H to 2 Al"}, "after": {"eV_against_the_top_on_the_structures_mesh": -1.33, "parting_C6–H9_Å": 2.35, "bonded": "C to 2 Al; H to 2 Al and 1 Ti"}}, "at_the_top": {"bonds_to_the_slab_Å": {"C6–Al(s)": [2.08], "H9–Al(s)": [1.85, 1.96]}, "own_bonds_Å": {"Ti1–C2": 2.19, "Ti1–C6": 2.24, "Ti1–C10": 2.41, "Ti1–C12": 2.4, "C10–C12": 1.42, "Ti1–C14": 2.41, "C12–C14": 1.42, "Ti1–C16": 2.4, "C14–C16": 1.41, "Ti1–C18": 2.38, "C10–C18": 1.41, "C16–C18": 1.42, "Ti1–C20": 2.43, "Ti1–C22": 2.37, "C20–C22": 1.42, "Ti1–C24": 2.37, "C22–C24": 1.42, "Ti1–C26": 2.42, "C24–C26": 1.41, "Ti1–C28": 2.44, "C20–C28": 1.41, "C26–C28": 1.42}, "bader_charge_e": -0.94, "bader_charges_e": {"Ti1": 1.68, "C2": -0.36, "C6": -0.9, "C10": -0.12, "C12": -0.14, "C14": -0.1, "C16": -0.14, "C18": -0.16, "C20": -0.13, "C22": -0.16, "C24": -0.14, "C26": -0.11, "C28": -0.12}, "work_function_eV": {"clean": 4.31, "with_it": 3.84}, "largest_move_of_a_slab_atom_Å": 0.28, "wavenumbers_cm-1": "1231i 32 43 43 52 60 75 82 117 189 195 226 229 246 249 269 291 302 313 358 395 407 462 531 567 591 595 597 599 630 692 799 801 803 807 811 812 828 831 832 833 833 891 903 904 909 1005 1008 1013 1014 1050 1052 1059 1059 1062 1129 1134 1135 1164 1248 1250 1282 1364 1367 1369 1373 1403 1410 1430 1431 1435 1435 2904 2921 2991 3000 3012 3099 3102 3116 3122 3131 3133 3144 3151 3161 3164", "structure_Å": "Ti1 0.00 0.00 3.90; C2 1.65 -0.72 5.15; H3 1.95 -1.72 4.81; H4 2.52 -0.05 5.06; H5 1.37 -0.79 6.21; C6 1.23 -0.47 2.08; H7 2.04 0.20 2.41; H8 1.48 -1.51 2.35; H9 2.03 -0.48 0.83; C10 -2.28 -0.58 4.39; H11 -3.00 0.19 4.64; C12 -1.46 -1.28 5.31; H13 -1.43 -1.13 6.38; C14 -0.68 -2.21 4.57; H15 0.04 -2.91 4.99; C16 -1.00 -2.07 3.20; H17 -0.58 -2.63 2.38; C18 -1.99 -1.04 3.09; H19 -2.43 -0.69 2.16; C20 0.21 2.24 3.00; H21 0.37 2.39 1.93; C22 -1.04 2.11 3.64; H23 -2.01 2.18 3.16; C24 -0.80 1.92 5.03; H25 -1.55 1.81 5.81; C26 0.60 1.92 5.23; H27 1.11 1.78 6.18; C28 1.22 2.11 3.98; H29 2.30 2.13 3.79; Al(s) 0.29 -0.30 0.23; Al(s) 2.65 -2.09 -0.12"}}, "notes": ["Ti(CH3)2Cp2* is taken as it lands from the gas, with no full bond from its Ti to the slab. A form with one may be much lower, and may be the one in which it lands on another face.", "Whatever has over nine atoms other than H is in a wider cell than the rest. Each energy is taken against its own cell's clean slab.", "In RPBE the reactant lies above the free molecule at this structure, so that method's rates here mean little."], "doubts": ["Some of these results are doubtful; see the notes after them."], "notes_on_the_results": {"doubts": ["On PET-MAD the molecule broke as it landed in 21 of 112 tries, so it probably also has a faster way to split than this one."]}, "run_times": ["a search for a fragment's poses with the learned potential PET-MAD (141 atoms): 1,487 s on 16 vCPUs (AMD EPYC).", "a search for a step's saddles with the learned potential PET-MAD (141 atoms): 3,358 s on 16 vCPUs (Intel Xeon).", "rev-vdW-DF2 search for a saddle and its ends in our DFT code, with the learned potential PET-MAD choosing the steps, 2 runs (141 atoms): 2,491 to 2,590 s each on 16 vCPUs (AMD EPYC, Intel Xeon).", "rev-vdW-DF2 relaxation of a slab in our DFT code (112 atoms): 39 s on 16 vCPUs (AMD EPYC).", "rev-vdW-DF2 single point on a slab in our DFT code, with a search for lower electronic states, 3 runs (112 to 141 atoms): 21 to 274 s each on 16 vCPUs (AMD EPYC).", "r²SCAN+rVV10 single point on a slab in our DFT code, with a search for lower electronic states, 2 runs (112 to 141 atoms): 121 to 447 s each on 16 vCPUs (AMD EPYC, Intel Xeon).", "optB88-vdW single point on a slab in our DFT code, with a search for lower electronic states, 2 runs (112 to 141 atoms): 41 to 47 s each on 16 vCPUs (AMD EPYC).", "RPBE single point on a slab in our DFT code, with a search for lower electronic states, 2 runs (112 to 141 atoms): 27 to 29 s each on 16 vCPUs (AMD EPYC).", "searches for saddles and their ends with a learned potential, and not DFT (141 atoms): 35 s on one shared H100.", "rev-vdW-DF2 force constants of an adsorbate by finite differences in our DFT code, 5 runs (141 atoms): 742 to 1,714 s each on 16 vCPUs (AMD EPYC, Intel Xeon)."]}